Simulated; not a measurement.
{"formula": "AgInGeSe4", "space_group": "I-4", "property": "spin–orbit splittings at the band edges", "method": {"name": "r²SCAN with spin–orbit coupling", "program": "dft", "known_error": "In our tests on 11 semiconductors with no atom heavier than tellurium, r²SCAN's split-off energies were typically 5% under the measured ones (in Carrier and Wei, arXiv:cond-mat/0403409), while its gaps are usually too narrow, and its spin splittings have had only one test against measurement (Sakano et al., arXiv:1205.3005)."}, "notes": ["The bands, and so the gap, were made self-consistent with spin–orbit coupling, with no atom moved.", "The remaining notes are on the crystal's structure and ground state.", "r²SCAN+rVV10 puts Cu's and Ag's filled d levels too high, so such a compound's gap is typically 0.6 to 1.1 eV too narrow, and can close."], "caution": "The crystal's structure or ground state is in some doubt; see the notes after the results.", "values": {"r²SCAN_gap_without_the_coupling_eV": 1.48, "r²SCAN_gap_with_the_coupling_eV": 1.39, "valence_top_at": "Γ", "conduction_bottom_at": "Γ", "valence_split_off_energy_eV": 0.27, "valence_spin_splitting_meV": 0, "valence_spin_splitting_coefficient_α_eV_Å": 0.06, "conduction_spin_splitting_meV": 0, "conduction_spin_splitting_coefficient_α_eV_Å": "under 0.05"}, "measured": ["Measured on AgInGeSe4 (tetragonal): band gap 1.58 eV."], "structure": {"cell": {"a": 6.02, "c": 10.547}, "sites": [["Ag", "2a", 0, 0, 0], ["In", "2b", 0, 0, 0.5], ["Ge", "2c", 0, 0.5, 0.25], ["Se", "8g", 0.2435, 0.2524, 0.356]], "relaxed_in": "r²SCAN+rVV10", "starting_structure": "a calculated one from the Alexandria database"}, "ground_state": {"method": "r²SCAN+rVV10", "program": "dft", "energy_above_hull_meV_per_atom": 19, "magnetic_order": "none"}, "notes_on_the_results": {"notes": ["Without the coupling, the valence edge at Γ has three levels within 240 meV. With it, the second pair of levels there lies 104 meV lower than the first, and the third 399 meV lower. That fits one threefold level which the crystal field has split, with a split-off energy of 266 meV, though the levels' orbitals weren't examined.", "Without the coupling, the conduction edge isn't a threefold level that lies clear of the other bands, so it gets no split-off energy.", "Spins at the valence edge: the band's two branches lie within 1 meV of each other. Near Γ they part by 2αk, with a linear coefficient α of 0.06 eV Å across [0 0 1] and next to nothing along it. The two branches carry next to no spin.", "Spins at the conduction edge: the band's two branches lie within 1 meV of each other. Near Γ they have no splitting that is linear in k, or one with a coefficient under 0.05 eV Å. The fit gives about 0.016, which is too small to be resolved here.", "The remaining notes are on the crystal's structure and ground state.", "The crystal lies 19 meV per atom above another structure of this formula, one from the Materials Project in space group I-4 too but with its atoms arranged differently."]}, "run_times": {"this_property": ["r²SCAN single point, 2 runs (7 atoms): 11 s (200 k-points) and 12 s (4×4×4 k-mesh) on 4 vCPUs (AMD EPYC).", "r²SCAN single point with band energies, 2 runs (7 atoms, 4×4×4 k-mesh): 7 s (bands at 3 k-points) and 13 s (bands at 44 k-points) on 4 vCPUs (AMD EPYC).", "r²SCAN+SOC single point with band energies (7 atoms, 4×4×4 k-mesh, with a search for the band edges over many further k-points): 20 s on 16 vCPUs (AMD EPYC).", "Together these used 8.2 vCPU-minutes."]}}